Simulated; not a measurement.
{"formula": "NaU2O2Br6", "space_group": "Immm", "property": "magnetic ground state among collinear orders", "method": {"name": "r²SCAN+rVV10", "program": "dft", "known_error": "On compounds of Ce, Yb and the actinides in our tests, it told rightly whether a magnet has a net moment or is an antiferromagnet in 29 of 41, and gave moments to 30 of 43 that have no magnetic order. Its competing phases and elements may have used any of our builds. Put on one zero, their energies agreed within 0.13 meV per atom in nine of ten, but about one magnetic run in fifty ended in another state."}, "notes": ["The moments are spins alone, and a site's is that within a sphere whose radius is about 0.4 of its atom's shortest bond.", "A label such as Br1 counts that element's sites, in the structure's order.", "The values with spin–orbit coupling rest on a further run, with no atom moved and the spins started along c. All the others leave it out. A small change in an actinide's spin doesn't show that the coupling matters little.", "A partly filled 5f shell has several states in r²SCAN, and a calculation can end in one that is up to 0.1 eV per atom above the lowest, with another gap and another ranking of the magnetic orders.", "The moments on uranium are the spins alone, without the orbital moment, which opposes the spin and is usually as large or larger. The real moments on uranium, and their order, may be quite different, or they may vanish.", "r²SCAN puts the filled 5f levels of uranium too high and the empty ones too low, so the real gap may be much wider than r²SCAN's, as it was by 1.5 to 2 eV in our tests of three dioxides."], "caution": "Some of these results are doubtful; see the notes after them.", "structure": {"cell": {"a": 4.107, "b": 11.948, "c": 12.91}, "sites": [["Na", "2a", 0, 0, 0], ["U", "4h", 0, 0.1812, 0.5], ["O", "4g", 0, 0.3218, 0], ["Br", "4i", 0, 0, 0.3546], ["Br", "8l", 0, 0.3485, 0.3546]], "relaxed_in": "r²SCAN+rVV10", "starting_structure": "a calculated one, made by putting other elements into a structure from the Materials Project or the Crystallography Open Database and relaxing it with the learned potential PET-OMat"}, "values": {"magnetic_order": "antiferromagnetic", "kind_of_order_is_decided_in_this_method": true, "net_moment_μB_per_formula_unit": 0.0, "site_moments_μB": {"U": [1.27, -1.27], "Br1": [0.04, -0.04]}, "with_spin_orbit": {"sizes_of_spin_moments_μB": {"U": 1.14}}, "without_it_on_the_same_k_points": {"sizes_of_spin_moments_μB": {"U": 1.27}}, "list_of_orders": [{"order": "the ground state's order (spins opposed in all of the U–U pairs at 4.11 Å, none at 4.33 Å and half at 6.97 Å)", "energy_meV_per_magnetic_atom": -8.9}, {"order": "parallel spins", "energy_meV_per_magnetic_atom": 0}, {"order": "spins opposed in none of the U–U pairs at 4.11 Å, none at 4.33 Å and all at 6.97 Å", "energy_meV_per_magnetic_atom": 0.1}, {"order": "spins opposed in none of the U–U pairs at 4.11 Å, none at 4.33 Å and half at 6.97 Å", "energy_meV_per_magnetic_atom": 0.5}]}, "ground_state": {"method": "r²SCAN+rVV10", "program": "dft", "energy_above_hull_meV_per_atom": 23}, "notes_on_the_results": {"notes": ["By their coarse meshes of k-points, the list's energies can be several meV off.", "Spins are opposed in all of the U–U pairs at 4.11 Å and in none at 4.33 Å. The spins form (110) layers 1.4 to 2.5 Å apart, two up and two down. The pairs that O bridges at over 140° are U–O–U at 4.11 Å (178°), all opposed.", "This is the lowest state found from 14 collinear starts. The list's distances and energies, per U, are from rougher runs with fewer k-points, on the structure relaxed from parallel spins. With the two compared states relaxed and with the full k-points, this state lies 8.9 meV per U below parallel spins. The list leaves out further states, from +83 up."]}}